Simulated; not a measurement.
{"formula": "Na2AgF4", "space_group": "P2_1/c", "property": "magnetic ground state among collinear orders", "method": {"name": "r²SCAN", "program": "dft", "known_error": "On insulators without a U in our tests, it told rightly whether a magnet has a net moment or is an antiferromagnet in 124 of 135, missed measured ordered moments by 0.4 μB on average, and gave an order to 9 of 22 that really have none. Its competing phases and elements may have used one too. Put on one zero, their energies agreed within 0.13 meV per atom in nine of ten, but about one magnetic run in fifty ended in another state."}, "notes": ["The moments are spins alone, and a site's is that within a sphere whose radius is about 0.4 of its atom's shortest bond.", "A label such as F1 counts that element's sites, in the structure's order."], "caution": "Some of these results are doubtful; see the notes after them.", "structure": {"cell": {"a": 3.305, "b": 10.306, "c": 6.121, "beta": 114.6}, "sites": [["Na", "4e", 0.257, 0.1496, 0.5343], ["Ag", "2a", 0, 0, 0], ["F", "4e", 0.0243, 0.6716, 0.6857], ["F", "4e", 0.4277, 0.5607, 0.2053]], "relaxed_in": "r²SCAN", "starting_structure": "a calculated one from the Materials Project"}, "values": {"magnetic_order": "antiferromagnetic", "kind_of_order_is_decided_in_this_method": true, "net_moment_μB_per_formula_unit": 0.0, "site_moments_μB": {"Ag": [0.56, -0.56], "F1": [0.11, -0.11], "F2": [0.11, -0.11]}, "list_of_orders": [{"order": "the ground state's order (spins opposed in all of the Ag–Ag pairs at 3.31 Å, all at 5.62 Å and none at 5.99 Å)", "energy_meV_per_magnetic_atom": -1.0}, {"order": "spins opposed in all of the Ag–Ag pairs at 3.31 Å, none at 5.62 Å and half at 5.99 Å", "energy_meV_per_magnetic_atom": -0.9}, {"order": "spins opposed in all of the Ag–Ag pairs at 3.31 Å, all at 5.62 Å and half at 5.99 Å", "energy_meV_per_magnetic_atom": -0.8}, {"order": "spins opposed in all of the Ag–Ag pairs at 3.31 Å, all at 5.62 Å and all at 5.99 Å", "energy_meV_per_magnetic_atom": -0.6}, {"order": "parallel spins", "energy_meV_per_magnetic_atom": 0}]}, "ground_state": {"method": "r²SCAN", "program": "dft", "energy_above_hull_meV_per_atom": 0}, "notes_on_the_results": {"notes": ["By their coarse meshes of k-points, the list's energies can be several meV off.", "Spins are opposed in all of the Ag–Ag pairs at 3.31 Å. The spins form alternating (100) layers, 3.0 Å apart.", "This is the lowest state found from ten collinear starts. The list's distances and energies, per Ag, are from rougher runs with fewer k-points, on the structure relaxed from parallel spins. With the full k-points, and relaxed only where that promised a gain, this state lies 1.0 meV per Ag below parallel spins. Relaxing this order promised next to no gain, so its structure is the one to which the parallel start relaxed. The list leaves out further states, from −0.3 up.", "Without a U, the gap in r²SCAN of a compound with moments on an open d shell can be several times too narrow."]}}